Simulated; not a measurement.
{"fragment": "NH3", "formula": "H3N", "covered_by": "N*, 9 in the cell, or 5.9 a nm²", "face": "NbSi₂(10-12)", "about": "Part of a network of reactions for the thermal atomic layer deposition of NbSi2 on itself. The slab was cut from the crystal at rev-vdW-DF2's lattice (a = 4.810, c = 6.607 Å), and is 7.6 Å thick, with its lowest 52% of atoms held and Si outermost. In rev-vdW-DF2 it had the lowest surface energy, by only 1 to 3%, of 24 endings of 6 low-index faces that aren't polar, each in its smallest cell, at chemical potentials midway between those of the film's equilibria with its two neighbouring solids. In rev-vdW-DF2's tests of this slab with Cl, CO and an adatom, a finer k-mesh than the energies' moved an energy of adsorption by up to 0.006 eV (0.5%), a wider cell (where the site was the same) by 0.01 eV (1.0%), and more held layers by 0.03 eV (2.5%), where the percentages are of those energies' mean size.", "method": "Plane-wave PAW DFT in our DFT code. rev-vdW-DF2 made the structures and vibrations, from starts that learned potentials proposed, and r²SCAN+rVV10, optB88-vdW and RPBE are single points on those structures. optB88-vdW is close kin to rev-vdW-DF2, so their agreement shows little. RPBE has no dispersion, so it binds large fragments too weakly, to the slab and to each other. A star marks what is adsorbed. Energies are electronic, with no zero-point energy unless they say so. PET-MAD ran with D3 dispersion. The slab is Nb27Si60, with its lowest 45 atoms held, in a cell of 1.53 nm² by 25 Å, with a dipole correction. Its k-mesh is 2×2 shifted for structures and 3×3 shifted for energies, which are extrapolated from a Gaussian smearing of 0.2 eV. Each energy had a search for lower electronic states. rev-vdW-DF2's also tested for a magnet, and the other methods have spin only where it found one. In a bond or a structure the slab's atoms are marked (s) and the layer's (l), and z is from the slab's highest atom under the layer alone. Atoms count as bonded within 1.22 times the sum of their covalent radii plus 0.1 Å, and hollows of different stacking aren't told apart. Wavenumbers are with the slab held still, so by the reduced mass the stretch of a bond to one of its atoms is too low, by up to about half where that atom is much the lighter. The layer is held still too, so the stretch of a heavy atom's bond to one of its light atoms can be several times too low. The layer's copies are spectators, and whatever the equation names is added to them. Every structure has that same count, which stay whole on the slab but are arranged anew, and its energy is taken against the layer alone, as its own search arranged it, which needn't be the lowest way. What is added can squeeze the spectators into the rest of a small cell, which can cost more than on a wide face at this coverage. Only a metal atom that is added, bare or in a complex, may bond to spectators, and not if one of its ligands is their like. Any other bond to one counts as another species, and so as another step. Whether such a layer would form, or last at a process's temperature, isn't tested here.", "the_layer_alone_in_rev-vdW-DF2": {"copies_by_their_bonds": {"N to 2 Nb and 1 Si": 4, "N to 1 Nb and 2 Si": 3, "N to 1 Nb and 3 Si": 2}, "it_rebuilds_the_face": "It moves atoms of the slab by up to about 1.0 Å."}, "known_errors": ["Against 9 binding energies of H, O and small molecules on Ru, Rh and Ir, derived from measurements, the mean absolute error was 0.33 eV (29% of the mean size) in rev-vdW-DF2, 0.49 (43%) in r²SCAN+rVV10, 0.33 (29%) in optB88-vdW and 0.29 (25%) in RPBE. In rev-vdW-DF2, all of them were too strong. RPBE's error is mostly that of NH₃ and two alkanes, which it binds too weakly or not at all. In rev-vdW-DF2, 7 differences between them of over 0.2 eV (0.61 on average) were 25% off, and 100% had the right sign. So rev-vdW-DF2 missed our pass mark (0.2 eV and 25%, with differences under 50% off and 85% right in sign). Trends between faces are barely tested. No measured case had a halogen, a precursor or a large ligand, or was on Mo or a compound.", "That check is of clean faces. Among spectators only two values were checked, water's binding among O on Ru and CO's barrier to burning among O on Rh (with 0.44 of a layer, against the measured 0.5), and the mean absolute error was 0.18 eV (20% of the mean size) in rev-vdW-DF2, 0.33 (37%) in r²SCAN+rVV10, 0.18 (21%) in optB88-vdW and 0.27 (30%) in RPBE. These are too few for a pass.", "A lower arrangement may exist. A fragment that is no step's reactant has seldom had such a start.", "Of 161 random states and tops on covered faces, a search twice as long from another seed found one lower by over 0.1 eV for 29 (18%), by 1.12 eV at most, and only a higher one for 25. It found one for 1 of the 2 that had none.", "In 14 random cases with no spin in the narrower cells, VASP's r²SCAN+rVV10 gave the saddles' heights over their two ends within 0.008 eV of this program's on average (1.0% of their mean size), and 0.04 eV at worst."], "search": "The learned potential PET-MAD relaxed 118 starts, and then 64 changes to the lowest. Another learned potential relaxed the lowest again. DFT relaxed 2 of the proposed structures.", "reaction": "NH3(g) → NH3*", "its_energy_eV": {"covered": {"rev-vdW-DF2": -1.08, "r²SCAN+rVV10": -1.25, "optB88-vdW": -1.08, "RPBE": -0.74, "range": "0.51 eV, 49% of their mean size (0.17 eV without RPBE)", "signs": "agree"}, "clean": {"rev-vdW-DF2": -0.9, "r²SCAN+rVV10": -0.98, "optB88-vdW": -0.88, "RPBE": -0.46}}, "rise_from_the_clean_face_eV": {"rev-vdW-DF2": -0.19, "r²SCAN+rVV10": -0.28, "optB88-vdW": -0.19, "RPBE": -0.28, "range": "0.09 eV, 38% of their mean size (0.09 eV without RPBE)", "signs": "agree"}, "in_rev-vdW-DF2": {"bonded": "N to 1 Si", "bonded_on_the_clean_face": "N to 1 Nb", "bonds_to_the_slab_Å": {"N1–Si(s)": [1.99]}, "own_bonds_Å": {"N1–H2": 1.03, "N1–H3": 1.03, "N1–H4": 1.03}, "bader_charge_e": 0.05, "bader_charges_e": {"N1": -1.18, "H2": 0.41, "H3": 0.41, "H4": 0.4}, "work_function_eV": {"the_layer_alone": 4.8, "with_it": 3.82}, "wavenumbers_cm-1": "90 111 116 329 671 683 1223 1576 1584 3307 3423 3433", "to_the_nearest_spectators_Å": ["N1–N(l) 2.81", "N1–N(l) 2.89", "N1–N(l) 3.68"], "structure_Å": "N1 0.00 0.00 2.05; H2 0.43 0.86 2.42; H3 -0.93 -0.12 2.48; H4 0.60 -0.80 2.31; Si(s) -0.22 0.14 0.08; N(l) -1.58 1.24 0.09; N(l) -1.18 -1.26 -0.27; N(l) 1.67 2.41 -0.17"}, "doubts": ["Some of these results are doubtful; see the notes after them."], "notes_on_the_results": {"doubts": ["NH3*, with the layer, moves an atom of the slab by about 1.1 Å, so it doesn't simply lie on the face as that was cut.", "In rev-vdW-DF2 1 of 2 starts of NH3* didn't stay as they were. The lowest of those became NH2* + H*, 0.29 eV below the given state, which may be short-lived."]}, "run_times": ["a search for a fragment's layers with the learned potential PET-MAD (111 atoms): 4,624 s on 16 vCPUs (AMD EPYC).", "anneals by molecular dynamics, and relaxations with a learned potential, and not DFT (96 atoms): 136 s on one shared H100.", "relaxations with a learned potential, and not DFT, 2 runs (96 to 100 atoms): 1 to 2 s each on one shared H100.", "rev-vdW-DF2 relaxation of a slab in our DFT code, 7 runs (96 to 100 atoms): 78 to 283 s each on 16 vCPUs (AMD EPYC, Intel Xeon).", "rev-vdW-DF2 single point on a slab in our DFT code, with a search for lower electronic states, 6 runs (96 to 100 atoms): 32 to 508 s each on 16 vCPUs (AMD EPYC, Intel Xeon).", "a search for a fragment's poses with the learned potential PET-MAD (91 atoms): 166 s on 16 vCPUs (AMD EPYC).", "a search for a fragment's poses among spectators with the learned potential PET-MAD (100 atoms): 478 s on 16 vCPUs (AMD EPYC).", "r²SCAN+rVV10 single point on a slab in our DFT code, with a search for lower electronic states, 3 runs (96 to 100 atoms): 160 to 253 s each on 16 vCPUs (AMD EPYC, Intel Xeon).", "optB88-vdW single point on a slab in our DFT code, with a search for lower electronic states, 3 runs (96 to 100 atoms): 45 to 166 s each on 16 vCPUs (AMD EPYC, Intel Xeon).", "RPBE single point on a slab in our DFT code, with a search for lower electronic states, 3 runs (96 to 100 atoms): 37 to 77 s each on 16 vCPUs (AMD EPYC, Intel Xeon).", "rev-vdW-DF2 force constants of an adsorbate by finite differences in our DFT code (100 atoms): 1,062 s on 16 vCPUs (Intel Xeon)."]}